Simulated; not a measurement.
{"formula": "Tl3NpCl6", "space_group": "P2_1/c", "property": "band gap", "method": {"name": "HSE06, without phonons or spin–orbit coupling", "program": "dft", "known_error": "We have no test on such magnets, and in our tests on four magnetic dioxides of actinides HSE06 missed the measured gap by 0.3 eV on average."}, "notes": ["The least direct gap is taken within one spin.", "Spin–orbit coupling, which is left out, splits a partly filled f shell, and may change this gap markedly.", "Coordinates of k are in the reciprocal axes of the conventional cell.", "The remaining notes are on the crystal's structure and ground state.", "A partly filled 5f shell has several states in r²SCAN, and a calculation can end in one that is up to 0.1 eV per atom above the lowest, with another gap and another ranking of the magnetic orders.", "The ground state's moments on neptunium are the spins alone, without the orbital moments that spin–orbit coupling brings. The real moments on neptunium, and their order, may be quite different, or they may vanish.", "r²SCAN puts the filled 5f levels of neptunium too high and the empty ones too low, so the real gap may be much wider than r²SCAN's, as it was by 1.5 to 2 eV in our tests of three dioxides.", "r²SCAN+rVV10 can choose the wrong magnetic order, or give one to a crystal that really has none."], "caution": "The crystal's structure or ground state is in some doubt; see the notes after the results.", "structure": {"cell": {"a": 7.164, "b": 8.356, "c": 12.158, "beta": 120.28}, "sites": [["Tl", "2a", 0, 0, 0], ["Tl", "4e", 0.1998, 0.0915, 0.7451], ["Np", "2d", 0.5, 0, 0.5], ["Cl", "4e", 0.1306, 0.1596, 0.4499], ["Cl", "4e", 0.2803, 0.716, 0.424], ["Cl", "4e", 0.4177, 0.0709, 0.2597]], "relaxed_in": "r²SCAN+rVV10", "starting_structure": "a calculated one from the Alexandria database"}, "values": {"band_gap_eV": 3.22, "gap_type": "indirect", "valence_top_at": "zone-boundary point k = (0, 0.5, 0.5)", "conduction_bottom_at": "zone-boundary point k = (0.5, 0.5, 0)", "least_direct_gap_eV": 3.31, "least_direct_gap_at": "zone-boundary point k = (0.5, 0, 0)", "band_gap_with_spin_orbit_eV": null}, "ground_state": {"method": "r²SCAN+rVV10", "program": "dft", "energy_above_hull_meV_per_atom": 37, "band_gap_eV": 1.81, "band_gap_with_spin_orbit_eV": 1.47, "magnetic_order": "ferromagnetic", "kind_of_order_is_decided_in_this_method": false}, "notes_on_the_results": {"notes": ["Both edges belong to the majority spin.", "HSE06 with spin–orbit coupling isn't set up here for magnets. The change that the coupling makes in r²SCAN+rVV10 would leave a gap of 2.88 eV, but what it does to this partly filled shell there needn't hold in HSE06.", "The remaining notes are on the crystal's structure and ground state.", "The magnetic order is undecided, since the lowest states are too close to rank with confidence. The spins lie 7.2 Å or more apart and hardly couple, so they would be paramagnetic at all but the lowest temperatures."]}, "run_times": {"this_property": ["HSE06 single point with band energies, with its SCF unconverged (20 atoms, 12 k-points, bands at 8 k-points, spin-polarised): 91 s on 16 vCPUs (Intel Xeon).", "HSE06 single point with band energies (20 atoms, 12 k-points, bands at 8 k-points, spin-polarised): 36 min on 16 vCPUs (Intel Xeon).", "HSE06 single point with band energies (20 atoms, 12 k-points, bands at 8 k-points, spin-polarised): 9.9 min on 32 vCPUs (Intel Xeon).", "PBEsol+U single point, 3 runs (20 atoms, 4 k-points, spin-polarised): 32 s to 2.4 min each on 4 vCPUs (Intel Xeon), summing to 5.0 min.", "PBEsol+U search for the lowest filling of the orbitals (20 atoms, 4 k-points, spin-polarised, light settings): 6.2 min on 4 vCPUs (Intel Xeon).", "Together these used 16 vCPU-hours."]}}